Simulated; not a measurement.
{"formula": "GaVO4", "space_group": "C2/m", "property": "point defect", "of": {"defect": "O vacancy", "site": ["O", "4i", 0.1366, 0, 0.9978]}, "method": {"name": "DD-RSH-CAM supercell at one k-point, with the atoms held where r²SCAN left them after a search in PBEsol, and corrected for its size", "program": "VASP 6.6.1, with our DFT code for the band gap and the permittivities, and pydefect 0.10.1 for the correction", "known_error": "Seven anion vacancies' levels were 0.2 eV from measured ones on average."}, "notes": ["VASP then ran DD-RSH-CAM on six of the defect's structures and on the perfect cell, with the atoms held. Those are the states that were stable in r²SCAN or might become so, and the hybrid hasn't tested any other charge. The valence-band top is the perfect cell's highest level, moved by r²SCAN's step from its k-point to the true top, and the gap of 4.8 eV is DD-RSH-CAM's by our DFT code. DD-RSH-CAM's share of exact exchange falls from 100% at short range to 20% at long range, which is the inverse of the crystal's electronic permittivity, and is half way between at 0.3 Å. Where a band edge is made of d levels whose shell isn't full, DD-RSH-CAM's gap can be far too wide: by 1 to 3 eV in the monoxides from MnO to NiO (Liu et al., 2020, J. Phys.: Condens. Matter 32, 015502). In our tests it is 0.7 eV too wide in TiO₂, whose shell is empty, and in LiCoO₂, whose cobalt has no moment, it is 6.5 eV where HSE06 gives 4.2.", "The remaining notes are on the crystal's structure and ground state.", "In our tests on thirteen oxides of pentavalent V, the gap in r²SCAN was from 13% narrower than the measured one to 30% wider, and more often wider."], "caution": "Some of these results are doubtful; see the notes after them.", "structure": {"cell": {"a": 12.028, "b": 3.615, "c": 6.548, "beta": 107.58}, "sites": [["Ga", "4i", 0.1991, 0, 0.3076], ["V", "4i", 0.0996, 0, 0.7348], ["O", "4i", 0.0488, 0, 0.3491], ["O", "4i", 0.1366, 0, 0.9978], ["O", "4i", 0.2557, 0, 0.6515], ["O", "4i", 0.3712, 0, 0.3046]], "relaxed_in": "r²SCAN", "starting_structure": "a calculated one from the Alexandria database"}, "values": {"stable_charges": null, "transition_levels": null}, "ground_state": {"method": "r²SCAN", "program": "our DFT code", "energy_above_hull_meV_per_atom": 24, "magnetic_order": "none"}, "notes_on_the_results": {"notes": ["Charges from +2 to −2 were calculated, in a supercell of 96 atoms whose images lie 9.8 Å apart. There, at one mean-value k-point, away from Γ, VASP relaxed 14 defect structures with PBEsol, and then, with r²SCAN, the best at each charge that the defect held. A relaxation stops, often at its first step in the second functional, once it is predicted to gain under 4 meV more in the first or 8 meV in the second, and that gain is counted. One that runs out of steps may have up to 50 meV left. The size correction (after Kumagai and Oba) uses a static permittivity of 16 to 75 by axis. Of three sites it is on the one that is lowest at a charge of +2, by 0.22 and 0.59 eV in PBEsol. Its other charges were started only there, and on another site its levels may differ. Of the four sites that O has, only three were calculated.", "Its levels in DD-RSH-CAM aren't settled, since not every run finished soundly.", "Counting from the valence-band top, the study from r²SCAN's energies, in HSE06's gap of 3.7 eV, has (+2/+1) at 2.50 eV; (+1/−1) unsettled at 3.36 eV. That puts (+2/+1) 1.21 eV below HSE06's conduction-band bottom. Not all of that study's levels are settled.", "These further numbers aren't settled. By DD-RSH-CAM's own states, at +2, +1, 0 and −1, (+2/+1) lies 2.18 eV above the valence-band top, and (+1/−1) lies 0.38 eV below the conduction-band bottom.", "The remaining notes are on the crystal's structure and ground state.", "The crystal lies 24 meV per atom above another structure of this formula, one built by analogy with a form of InVO₄, in space group Cmcm."]}, "run_times": {"this_property": ["Our DFT code, r²SCAN DFPT permittivity and Born charges with their ground state (12 atoms, 108 k-points, further k-points of its own for the field's response): 12 s on 16 vCPUs (AMD EPYC).", "Our DFT code, RPA@r²SCAN dielectric matrix at one q-point with its ground state (12 atoms, 6 k-points, 1,218 empty bands, 150 eV screening cutoff): 23 s on 16 vCPUs (Intel Xeon).", "Our DFT code, DD-RSH-CAM single point (12 atoms, 80 k-points): 85 s on 16 vCPUs (Intel Xeon).", "Our DFT code, DD-RSH-CAM's screened stand-in single point with band energies (12 atoms, 80 k-points, bands at 7 k-points): 3.2 min on 16 vCPUs (Intel Xeon).", "Our DFT code, r²SCAN single point (12 atoms, 80 k-points): 9 s on 4 vCPUs (Intel Xeon).", "Our DFT code, HSE06 single point with band energies (12 atoms, 80 k-points, bands at 7 k-points): 1.8 min on 16 vCPUs (Intel Xeon).", "Our DFT code, r²SCAN single point with band energies (12 atoms, 196 k-points, bands at 4 k-points): 8 s on 4 vCPUs (Intel Xeon).", "Our DFT code, r²SCAN DFPT Γ-point phonons, permittivity and Born charges with their ground state (12 atoms, 108 k-points, further k-points of its own for the field's response): 27 s on 16 vCPUs (AMD EPYC).", "pydefect, finite-size charge corrections, 25 runs: 2 to 5 s each on 4 vCPUs, summing to 79 s.", "Its runs, timed or not, include those on the perfect crystal, and the semilocal search for the defect's structures."]}}